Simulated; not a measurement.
{"formula": "Fe3Si", "space_group": "Fm-3m", "property": "lattice thermal conductivity", "of": {"temperature_K": 300}, "method": {"name": "the phonons' Boltzmann equation with three-phonon, four-phonon and isotope scattering but none by electrons or spins, and wave-like tunnelling between branches, on forces from r²SCAN", "program": "The DFT code, phono3py 4.13 and FourPhonon 1.3, with our own scripts for the force constants", "known_error": "In our test on six metals, against the lattice's part in published calculations that have the electrons' scattering, three came within 15% and three were about 2 to 4 times too high, and four carbides and nitrides that we checked for their high values were 4 to 9 times too high."}, "notes": ["The conductivity is a mean over directions, for the perfect lattice as it is at 0 K, whether or not that survives to this temperature.", "The force constants were fitted to the forces in 72 randomly displaced supercells, without the long-range forces of Born charges, which need a gap.", "The forces are those of the ferromagnetic state that was calculated, at 0 K. Heat that the spins carry is left out, and so is their scattering of phonons. That scattering would lower the lattice's part, above all where the spins are disordered.", "In r²SCAN the crystal has no gap, or one of under 0.1 eV. Heat that electrons carry, which is most of a good metal's, is left out, and so is their scattering of phonons. In our test, InAs, InSb and black phosphorus, whose calculated gaps are under 0.1 eV, came within 13% of their measured conductivities. Cu, TiC and θ-TaN came within 15% of the lattice's part in published calculations that have that scattering, but W was 4 times as high. Al was about 2 to 3.5 times as high as published even without it. TiN, HfN, TaC and NbC, which were checked for their high values, were 4 to 9 times as high as published lattice parts.", "The strongest bonds set the cubic forces' share, which says little of a loosely held atom.", "The carriers' medians are weighted by the heat that each mode carries, and that of the free path needn't be the product of the other two. These medians follow whichever modes still carry the heat, so more scattering can raise them.", "Branches are counted from the lowest at each wavevector.", "The phonons' mesh has 3,375 wavevectors, and a listed mode's share of the heat is that of all its equivalent wavevectors together. The modes nearest Γ also stand for the longer waves that the mesh misses, so their shares, and those of the lowest frequencies, depend on the mesh.", "Tunnelling between branches is in the conductivity, and is left out of the shares of the heat and of the medians. Tunnelling isn't calculated again for any figure in grains, with one isotope or without four-phonon scattering.", "The grains' walls are taken to scatter every phonon.", "The heat capacity and the diffusivity too are the vibrations' alone.", "The supercells' electrons are smeared by 0.2 eV, which weakens any anomaly that comes from the Fermi surface.", "Wavevectors q are in the reciprocal axes of the conventional cell.", "The remaining notes are on the crystal's structure and ground state.", "A real form can lie above another if it is made at high pressure or temperature. DFT can also misrank two forms, as r²SCAN puts rutile above anatase, and hcp Co above bcc.", "r²SCAN puts the magnetic metals Cr, Fe and Co too low in energy beside many of their compounds, so one that has been made can seem unstable, most of all where that element is among its competing phases.", "r²SCAN can give a metal moments that are too large, or that the real one lacks, and can choose the wrong order."], "structure": {"cell": {"a": 5.621}, "sites": [["Fe", "4a", 0, 0, 0], ["Fe", "8c", 0.25, 0.25, 0.25], ["Si", "4b", 0.5, 0.5, 0.5]], "relaxed_in": "r²SCAN", "starting_structure": "a measured one from the Crystallography Open Database"}, "values": {"conductivity_W_per_m_K": 12, "isotopically_pure_conductivity_W_per_m_K": 12, "conductivity_in_100_nm_grains_W_per_m_K": 11, "lattice_thermal_diffusivity_mm2_per_s": 3.7, "isochoric_heat_capacity_MJ_per_m3_K": 3.32, "heat_carriers": {"median_free_path_nm": 7.1, "median_speed_km_per_s": 3.3, "median_lifetime_ps": 2.2, "percent_of_heat_capacity_that_carries_half_the_heat": 9.5}, "frequency_below_which_heat_is_carried_cm-1": {"50%": 145, "90%": 270}, "percent_of_heat_by_frequency_cm-1": {"0 to 50": 12, "50 to 100": 18, "100 to 150": 20, "150 to 200": 16, "200 to 250": 17, "250 to 300": 14, "over 300": 2}, "percent_of_heat_by_branch": {"1": 24, "2": 15, "3": 19, "4": 8, "5": 10, "6": 7, "7 to 12": 17}, "modes_that_carry_the_most_heat": [{"branch": 3, "at": "q = (1/15, 1/15, 1/15)", "equivalent_wavevectors": 8, "frequency_cm-1": 48, "speed_km_per_s": 6.9, "lifetime_ps": 14, "percent_of_heat": 2.3}, {"branch": 3, "at": "q = (1/5, 1/15, 1/15)", "equivalent_wavevectors": 24, "frequency_cm-1": 82, "speed_km_per_s": 6.6, "lifetime_ps": 4.4, "percent_of_heat": 1.4}, {"branch": 2, "at": "q = (1/5, 1/15, 1/15)", "equivalent_wavevectors": 24, "frequency_cm-1": 52, "speed_km_per_s": 4.2, "lifetime_ps": 8.9, "percent_of_heat": 1.1}, {"branch": 1, "at": "q = (1/3, 1/5, 1/15)", "equivalent_wavevectors": 48, "frequency_cm-1": 49, "speed_km_per_s": 4.8, "lifetime_ps": 3.2, "percent_of_heat": 1.0}, {"branch": 2, "at": "q = (2/15, 0, 0)", "equivalent_wavevectors": 6, "frequency_cm-1": 35, "speed_km_per_s": 4.3, "lifetime_ps": 22, "percent_of_heat": 1.0}, {"branch": 1, "at": "q = (2/15, 0, 0)", "equivalent_wavevectors": 6, "frequency_cm-1": 35, "speed_km_per_s": 4.3, "lifetime_ps": 22, "percent_of_heat": 1.0}, {"branch": 3, "at": "q = (2/15, 0, 0)", "equivalent_wavevectors": 6, "frequency_cm-1": 39, "speed_km_per_s": 5.0, "lifetime_ps": 17, "percent_of_heat": 1.0}, {"branch": 1, "at": "q = (4/15, 2/15, 0)", "equivalent_wavevectors": 24, "frequency_cm-1": 41, "speed_km_per_s": 5.8, "lifetime_ps": 4.3, "percent_of_heat": 1.0}], "heat_capacity_weighted_anharmonic_linewidth_percent_of_frequency": 1.7, "cubic_forces_at_classical_thermal_displacements_percent_of_harmonic": 14, "four_phonon_percent_of_heat_carrying_phonons_scattering": 4, "tunnelling_percent_of_conductivity": 5}, "measured": ["Measured: thermal conductivity 17.2 W/(m K) (298 K).", "Measured: thermal conductivity 17 W/(m K) (BiF3 type (D03))."], "ground_state": {"method": "r²SCAN", "program": "dft", "energy_above_hull_meV_per_atom": 15, "magnetic_order": "ferromagnetic"}, "notes_on_the_results": {"notes": ["The conductivity would be 5% higher without four-phonon scattering, and 8% lower in the relaxation-time approximation.", "Our own correction for the longest sound waves, which phono3py's mesh samples poorly, gives 3% of the conductivity.", "A separate calculation of its harmonic spectrum, by frozen waves, found no imaginary mode at its own wavevectors.", "The remaining notes are on the crystal's structure and ground state.", "The crystal lies 15 meV per atom above another structure of this formula, one from our own calculations in space group Pm-3n."]}, "run_times": {"this_property": ["Drawing of randomly displaced supercells: 1 s on 4 vCPUs (Intel Xeon).", "r²SCAN single point, 76 runs (spin-polarised): from 42 s (16 atoms, 100 k-points) to 5.4 min (28 atoms, 98 k-points) on 16 vCPUs, summing to 2.5 h.", "phono3py and FourPhonon, phonon Boltzmann transport with three-phonon scattering and randomly sampled four-phonon processes, after a fit of force constants to given forces (4 atoms, 3,375 three-phonon q-points): 98 s on 16 vCPUs (Intel Xeon).", "Together these used 40 vCPU-hours."]}}